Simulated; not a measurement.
{"formula": "Pu4ZrO10", "space_group": "R-3m", "property": "band gap", "method": {"name": "HSE06, without phonons or spin–orbit coupling", "program": "dft", "known_error": "We have no test on such magnets, and in our tests on four magnetic dioxides of actinides HSE06 missed the measured gap by 0.3 eV on average."}, "notes": ["The least direct gap is taken within one spin.", "HSE06's band edges were sought on its k-mesh, at points where the ground state's bands lie at or near their edges, and where its own levels pointed to a narrower gap. So a place that symmetry doesn't fix is usually taken from those bands, and is only rough.", "HSE06 with spin–orbit coupling isn't set up here for magnets.", "Spin–orbit coupling, which is left out, splits a partly filled f shell, and may change this gap markedly.", "Coordinates of k are in the reciprocal axes of the conventional cell.", "The remaining notes are on the crystal's structure and ground state.", "A partly filled 5f shell has several states in r²SCAN, and a calculation can end in one that is up to 0.1 eV per atom above the lowest, with another gap and another ranking of the magnetic orders.", "r²SCAN puts the filled 5f levels of plutonium too high and the empty ones too low, so the real gap may be much wider than r²SCAN's, as it was by 1.5 to 2 eV in our tests of three dioxides.", "r²SCAN can choose the wrong magnetic order, or give one to a crystal that really has none."], "caution": "Some of these results are doubtful; see the notes after them.", "structure": {"cell": {"a": 3.773, "c": 46.433}, "sites": [["Pu", "6c", 0, 0, 0.201], ["Pu", "6c", 0, 0, 0.3971], ["Zr", "3a", 0, 0, 0], ["O", "6c", 0, 0, 0.0467], ["O", "6c", 0, 0, 0.1491], ["O", "6c", 0, 0, 0.253], ["O", "6c", 0, 0, 0.3472], ["O", "6c", 0, 0, 0.4491]], "relaxed_in": "r²SCAN", "starting_structure": "a calculated one from the Alexandria database"}, "values": {"band_gap_eV": 2.38, "gap_type": "indirect", "valence_top_at": "Γ", "conduction_bottom_at": "near k = (0.33, 0.33, 0)", "least_direct_gap_eV": 3.04, "least_direct_gap_at": "near k = (0.23, 0.23, 0.15)", "band_gap_with_spin_orbit_eV": null}, "ground_state": {"method": "r²SCAN", "program": "dft", "energy_above_hull_meV_per_atom": 29, "band_gap_eV": 0.81, "magnetic_order": "ferrimagnetic"}, "notes_on_the_results": {"notes": ["Both edges belong to the spin of the positive moments.", "HSE06's state is the lower of two that were found with the d or f orbitals filled differently, by 81 meV per atom.", "The remaining notes are on the crystal's structure and ground state.", "The ground state's moments on plutonium are the spins alone, without the orbital moments that spin–orbit coupling brings. The real moments on plutonium, and their order, may be quite different, or they may vanish.", "Its opposed Pu moments are equal, as in an antiferromagnet, and it counts as ferrimagnetic only because no symmetry relates their sites."]}, "run_times": {"this_property": ["HSE06 single point with band energies, 2 runs (15 atoms, 49 k-points, bands at 7 k-points, spin-polarised): 3.4 to 4.2 min each on 16 vCPUs.", "PBEsol+U single point, 6 runs (15 atoms, 16 k-points, spin-polarised): 12 s to 3.7 min each on 4 vCPUs (Intel Xeon), summing to 9.3 min.", "PBEsol+U search for the lowest filling of the orbitals (15 atoms, 16 k-points, spin-polarised, light settings): 2.4 min on 4 vCPUs (Intel Xeon).", "Together these used 2.8 vCPU-hours."]}}